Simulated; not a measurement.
{"step": "Rh(cyclo[CCHCHCHCH])(CO)2* → Rh(CO)2* + cyclo[CCHCHCHCH]*", "face": "MnP-type RhSi(011)", "about": "Part of a network of reactions for the thermal atomic layer deposition of RhSi on itself. The slab was cut from the crystal at rev-vdW-DF2's lattice (a = 5.570, b = 3.107, c = 6.393 Å), and is 7.0 Å thick, with its lowest 50% of atoms held and Si outermost. In rev-vdW-DF2 it had the lowest surface energy of 38 endings of 9 low-index faces that aren't polar, each in its smallest cell, at chemical potentials midway between those of the film's equilibria with its two neighbouring solids. In rev-vdW-DF2's tests of this slab with Cl, CO and an adatom, a finer k-mesh than the energies' moved an energy of adsorption by up to 0.02 eV (1.2%), and more held layers by 0.05 eV (3.8%), where the percentages are of those energies' mean size. The film is taken to be this form of the crystal, though it may grow in another, or be amorphous.", "method": "Plane-wave PAW DFT in our DFT code. rev-vdW-DF2 made the structures and vibrations, from starts that learned potentials proposed, and r²SCAN+rVV10, optB88-vdW and RPBE are single points on those structures. optB88-vdW is close kin to rev-vdW-DF2, so their agreement shows little, and RPBE has no dispersion, so it binds large fragments too weakly. A star marks what is adsorbed. Each fragment is alone in its cell on a clean face, where a film that grows is crowded and rough. Energies are electronic, with no zero-point energy unless they say so. The slab is Rh48Si48, with its lowest 48 atoms held, in a cell of 1.58 nm² by 25 Å, with a dipole correction. Its k-mesh is 2×2 shifted for structures and 2×2 shifted for energies, which are extrapolated from a Gaussian smearing of 0.2 eV. Each energy had a search for lower electronic states. rev-vdW-DF2's also tested for a magnet, and the other methods have spin only where it found one. Wavenumbers are with the slab held still, so by the reduced mass the stretch of a bond to one of its atoms is too low, by up to about half where that atom is much the lighter. Reactants and products are each at their lowest found, and apart, from runs that aren't among those timed here. Atoms count as bonded within 1.22 times the sum of their covalent radii plus 0.1 Å, and hollows of different stacking aren't told apart.", "search": "The learned potential PET-MAD began 32 scans, and refined the lowest, which it also tried at 24 other places. Another learned potential climbed from 32 copies of the lowest tops. DFT tried 3 of the lowest paths, and a lower one may exist. Moves between sites and conformers are taken to be faster than the step. One calculator jumped between all these structures, which is the likely cause of any warning on its trajectory's energy.", "known_errors": ["Against 15 barriers of small molecules on Ru, Rh, Ir and NiAl, derived from measurements (three are those of functionals that match molecular beams, one of them RPBE), the mean absolute error was 0.41 eV (46% of the mean size) in rev-vdW-DF2, 0.50 (55%) in r²SCAN+rVV10, 0.35 (39%) in optB88-vdW and 0.16 (18%) in RPBE. On average rev-vdW-DF2 put the 7 from the gas 0.56 eV (77%) too low, the 5 splittings on the surface 0.29 eV (31%) too low and the 3 recombinations 0.28 eV (22%) too high. In rev-vdW-DF2, 29 differences between them of over 0.2 eV (0.87 on average) were 58% off, and 86% had the right sign. So rev-vdW-DF2 missed our pass mark (0.2 eV and 25%, with differences under 50% off and 85% right in sign). RPBE met it. Trends between faces are barely tested. No measured case had a halogen, a precursor or a large ligand, or was on Mo or a silicide.", "In all 26 whole reactions that were checked against tabulated enthalpies (of metal halides, carbonyls and RuO₄), all four methods put the way from the gaseous precursor to the film too far uphill, by a mean 1.6 to 1.9 eV a molecule (47% to 57% of the mean size). Their spread doesn't show this error, and how it's shared among the steps is unknown.", "A random 162 steps were searched again on PET-MAD alone, about three times as hard and from another seed. In rev-vdW-DF2 its top was over 0.1 eV lower (about 14% of a typical barrier) in 24, and that much higher in 11. Only 10 of the lower ones were converged saddles that lead to the products, and those were at most 0.5 eV lower.", "As a test of the program alone, VASP made r²SCAN+rVV10 single points on the same structures for 1099 steps of smaller fragments without spin. Its barriers differed from our DFT code's by a mean 0.004 eV (0.6% of their mean size), and by at most 0.03."], "outcome": "The top is a saddle that was converged on DFT's forces, with a negative curvature along its mode. DFT relaxations from its two sides gave the structures before and after it. Those could stop at 0.05 eV/Å, so either may be a shelf and no true minimum.", "top_above_the_reactants_eV": {"rev-vdW-DF2": 0.59, "r²SCAN+rVV10": 0.55, "optB88-vdW": 0.57, "RPBE": 0.64, "range": "0.09 eV, 15% of their mean size (0.04 eV without RPBE)"}, "reaction_energy_eV": {"rev-vdW-DF2": -0.25, "r²SCAN+rVV10": -0.3, "optB88-vdW": -0.35, "RPBE": -0.36, "range": "0.11 eV, 35% of their mean size (0.10 eV without RPBE)", "signs": "agree"}, "rates": {"about": "By transition-state theory, at kT/h over the highest in free energy of the top and the two sides, with no tunnelling, diffusion or count of equivalent paths. Where two fragments meet, a constant is per site, and is to be multiplied by both coverages. The adsorbate's atoms vibrate harmonically on a rigid slab, with imaginary modes and those under 50 cm⁻¹ raised to that, which understates the entropy of what is loosely bound.", "°C": [200, 300, 400], "forward": {"rev-vdW-DF2_zero_point_change_to_the_top_eV": -0.01, "rev-vdW-DF2_prefactor_over_the_top_at_300_°C_per_s": "1.0e+13", "log10_rate_constant_per_s": {"rev-vdW-DF2": [6.8, 7.9, 8.7], "r²SCAN+rVV10": [7.2, 8.3, 9.0], "optB88-vdW": [7.0, 8.1, 8.8], "RPBE": [6.3, 7.5, 8.3], "range": [0.9, 0.8, 0.7], "range_without_RPBE": [0.4, 0.4, 0.3]}}, "backward": {"rev-vdW-DF2_zero_point_change_to_the_top_eV": -0.02, "rev-vdW-DF2_prefactor_over_the_top_at_300_°C_per_s": "9.2e+11", "log10_rate_constant_per_s": {"rev-vdW-DF2": [3.2, 4.7, 5.8], "r²SCAN+rVV10": [3.2, 4.7, 5.8], "optB88-vdW": [2.3, 4.0, 5.2], "RPBE": [1.5, 3.4, 4.6], "range": [1.7, 1.3, 1.2], "range_without_RPBE": [0.9, 0.7, 0.6]}}}, "in_rev-vdW-DF2": {"apart": {"Rh(cyclo[CCHCHCHCH])(CO)2*": "Rh to 4 Rh and 2 Si; C to 1 Rh (×2); C to 1 Si (×2)", "Rh(CO)2*": "Rh to 4 Rh and 2 Si", "cyclo[CCHCHCHCH]*": "C to 1 Rh and 1 Si; C to 1 Si"}, "along_the_path": {"before": {"eV_against_the_top_on_the_structures_mesh": -0.54, "parting_Rh1–C9_Å": 2.44, "bonded": "Rh to 4 Rh and 2 Si; C to 1 Rh and 1 Si; C to 1 Si; C to 1 Rh"}, "top": {"eV_against_the_top_on_the_structures_mesh": 0.0, "parting_Rh1–C9_Å": 2.76, "bonded": "Rh to 4 Rh and 2 Si; C to 1 Rh and 1 Si; C to 1 Si (×2); C to 1 Rh"}, "after": {"eV_against_the_top_on_the_structures_mesh": -0.35, "parting_Rh1–C9_Å": 3.55, "bonded": "Rh to 4 Rh and 2 Si; C to 1 Si (×2); C to 1 Rh (×2)"}}, "at_the_top": {"bonds_to_the_slab_Å": {"Rh1–Si(s)": [2.32, 2.63], "Rh1–Rh(s)": [2.87, 2.89, 2.95, 3.06], "C2–Si(s)": [1.86], "C2–Rh(s)": [2.36], "C3–Si(s)": [2.2], "C5–Si(s)": [2.41], "C11–Rh(s)": [2.09]}, "own_bonds_Å": {"C2–C3": 1.49, "C3–C5": 1.46, "C5–C7": 1.4, "C2–C9": 1.43, "C7–C9": 1.42, "Rh1–C11": 2.0, "C11–O12": 1.18, "Rh1–C13": 1.87, "C13–O14": 1.16}, "bader_charge_e": -1.49, "bader_charges_e": {"Rh1": -0.03, "C2": -0.73, "C3": -0.31, "C5": -0.14, "C7": -0.02, "C9": -0.07, "C11": 0.8, "O12": -1.12, "C13": 0.94, "O14": -1.11}, "work_function_eV": {"clean": 4.84, "with_it": 4.78}, "d_band_centre_of_the_bonded_atoms_when_clean_eV": -2.07, "largest_move_of_a_slab_atom_Å": 0.34, "wavenumbers_cm-1": "115i 43 60 70 95 119 125 151 184 206 208 246 281 344 388 419 445 468 517 535 574 724 740 760 803 836 871 977 1000 1058 1064 1175 1224 1304 1359 1401 1770 1979 3044 3124 3133 3142", "structure_Å": "Rh1 0.00 0.00 1.20; C2 3.63 0.55 1.47; C3 4.28 -0.78 1.64; H4 5.36 -0.92 1.64; C5 3.42 -1.55 2.52; H6 3.66 -2.53 2.93; C7 2.37 -0.71 2.94; H8 1.63 -0.98 3.69; C9 2.47 0.55 2.29; H10 1.89 1.44 2.52; C11 -0.12 -1.98 1.43; O12 -0.47 -2.74 2.27; C13 -0.69 0.53 2.86; O14 -1.15 0.85 3.87; Si(s) 0.15 -0.02 -1.43; Rh(s) 0.29 2.32 -0.78; Rh(s) 0.77 -2.21 -0.45; Rh(s) -1.86 -1.25 -0.63; Rh(s) 2.38 0.30 -0.52; Si(s) -1.69 1.13 0.08; Si(s) 4.42 1.58 0.13; Si(s) 3.11 -1.92 0.16"}}, "doubts": ["Some of these results are doubtful; see the notes after them."], "notes_on_the_results": {"doubts": ["Rh(cyclo[CCHCHCHCH])(CO)2* has a ring that lies on the slab, and holds its Rh by only one carbon, so it's well on the way to splitting."]}, "run_times": ["a search for a fragment's poses with the learned potential PET-MAD (110 atoms): 956 s on 16 vCPUs (AMD EPYC).", "a search for a step's saddles with the learned potential PET-MAD (110 atoms): 1,812 s on 16 vCPUs (AMD EPYC).", "rev-vdW-DF2 search for a saddle and its ends in our DFT code, with the learned potential PET-MAD choosing the steps, 2 runs (110 atoms): 499 to 1,110 s each on 16 vCPUs (AMD EPYC).", "rev-vdW-DF2 relaxation of a slab in our DFT code (96 atoms): 34 s on 16 vCPUs (AMD EPYC).", "rev-vdW-DF2 single point on a slab in our DFT code, with a search for lower electronic states, 3 runs (96 to 110 atoms): 30 to 352 s each on 16 vCPUs (AMD EPYC).", "r²SCAN+rVV10 single point on a slab in our DFT code, with a search for lower electronic states, 2 runs (96 to 110 atoms): 138 to 149 s each on 16 vCPUs (AMD EPYC).", "optB88-vdW single point on a slab in our DFT code, with a search for lower electronic states, 2 runs (96 to 110 atoms): 26 to 110 s each on 16 vCPUs (AMD EPYC, Intel Xeon).", "RPBE single point on a slab in our DFT code, with a search for lower electronic states, 2 runs (96 to 110 atoms): 19 to 31 s each on 16 vCPUs (AMD EPYC).", "searches for saddles and their ends with a learned potential, and not DFT (110 atoms): 33 s on one shared H100.", "rev-vdW-DF2 force constants of an adsorbate by finite differences in our DFT code, 3 runs (110 atoms): 634 to 803 s each on 16 vCPUs (AMD EPYC)."]}